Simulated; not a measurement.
{"subject": "A step of wet etching: the Ge–H bond of GeH₂(GeH₃)–H, attacked in water by H₂O₂, as an oxidant, with 3 further water molecules", "context": "The cluster is a free molecule that stands for one site of germanium, with no lattice to hold it. The etchant is met in peroxide baths. Clusters and etchants are crossed systematically, so this needn't be a workable etch, and one step's rate isn't a film's etch rate.", "cluster_smiles": "[GeH3][GeH2:1][H:2]", "etchant_smiles": "[OH:3][OH:4]", "numbered_atoms": "1 is the centre, 2 leaves it, and 3 or an atom like it attacks, and parts from 4. Protons on N, O, S and halogens are free to move, so the names are of the starting forms.", "total_charge": 0, "method": {"search": "A learned potential (OrbMol-v2), with a correction for the solvent that we fitted to DFT, searched at random for the complexes, intermediates and saddles, with protons passing directly or by way of the other molecules. It kept only paths on which the named etchant breaks the named bond, though a water may bind the centre too, and which leave the cluster's other bonds whole. So an attack by another of the molecules, on another bond or on a capping group may be faster. Most of that search ran on a quicker network that we taught to copy the potential, which then refined the lowest. All structures are closed shells, so no path by way of radicals, or of the solid's own electrons and holes, was searched.", "structures_and_vibrations": "B3LYP-D4 in PySCF, in a C-PCM continuum of water with SMD's radii (but at least 2 Å for metals), then converged the lowest candidates, followed each saddle downhill to both its ends by relaxations in short steps, and gave the vibrations, by differences of its forces. Its basis is def2-SVP on H to F, and def2-TZVP on heavier atoms without the main groups' f functions, with diffuse functions on N, chalcogens and halogens. Every structure, vibration and energy here is from DFT or beyond. ", "energies": "Final energies are single points by PySCF, in the def2-TZVPD basis with density fitting, in SMD's continuum of water at 25 °C, with SMD18's radii for Br and I and at least 2 Å for each metal. Elements past Kr have def2's scalar-relativistic core potentials, and there is no other relativity, no spin–orbit coupling and no counterpoise correction. The second continuum is C-PCM, with 1.2 times the van der Waals radii (1.32 Å for H, and at least 2.4 Å for metals) and no surface tensions. The values in a vacuum are on the same structures. There most ions with two or more negative charges don't bind their last electrons, which only the basis holds in. CCSD(T) is a composite estimate of its basis limit in a vacuum, with ωB97M-V's solvation energy added: Hartree–Fock in quadruple zeta, MP2's correlation extrapolated from triple and quadruple zeta (both by PySCF), and Psi4's DLPNO-CCSD(T) less its local MP2 in triple zeta, with its normal cut-offs, but for a tight one on pairs and looser ones on triples. The bases are jun-cc-pV(n+d)Z for H, B to F and Al to Cl, cc-pwCVnZ for the d block, and aug-cc-pwCVnZ less its highest diffuse shell for the heavier p block, with core potentials from Cu on. The d block's outer cores and the heavier p block's d shells are correlated, and other cores are frozen. On 14 small reactions of ours, the local approximation was 0.014 eV (0.6% of their mean size) from canonical CCSD(T) on average, and at most 0.04 eV (3%), and bound every complex a little too weakly. ωB97M-V was repeated in def2-QZVPPD, as a check of the basis. Psi4 repeated ωB97M-V as a second code, with PCMSolver's IEF-PCM on the same spheres, in the median of five tilings. It began from PySCF's orbitals in a small basis, and took from PySCF SMD's surface tensions and any core potentials' integrals.", "charges_and_bond_orders": "Charges, Wiberg's bond orders (both in intrinsic atomic orbitals) and frontier levels are ωB97M-V's in SMD. Atoms are numbered by their lines in that point's own structure, and angles are in degrees.", "free_energies": "A free energy adds to each method's energy the zero-point and thermal terms of a rigid rotor and harmonic oscillator, with Grimme's free-rotor entropy for soft modes, at 1 mol/L. Each state is the lowest arrangement that was found for it, with no symmetry number or entropy of conformers, so values are for one bond. Changes of conformer and of hydrogen bonds, the moves of protons away from an intermediate's centre or within the reactants' and products' complexes, and a metal's uptake of water are all taken to be fast.", "barriers_and_rates": "The barrier is the largest rise in free energy along the path, from the separate reactants, their complex, or any intermediate that is reached before that rise's top. B3LYP-D4, with estimated thermal terms, judges which minima off the path are so reached. But where such a minimum seemed deep enough to raise the barrier, and its way in lay within about 30 kJ/mol of that top, ωB97M-V at 25 °C settles it for all methods. Every method's barrier is along the path that is lowest by ωB97M-V, which needn't be its own lowest. Rates are Eyring's, with no tunnelling or recrossing. The continuum is that of pure water at 25 °C at every temperature, which is a rough stand-in for a hot or concentrated bath, and its own entropy is counted in the energy. Bringing molecules together costs a gas's entropy here, so a barrier from the separate reactants probably grows too fast with temperature, by roughly 15 kJ/mol in 100 K, and these rates give no reliable activation energy."}, "known_errors": "These calculations missed their check against measurements, in every method. On 31 measured rates of molecules in water, ωB97M-V's barriers are 13 kJ/mol (17%) off on average, which is over a hundredfold in rate. It orders 49 of 53 clearly different pairs of molecules' rates rightly, but its differences are about as far off as the measured ones are large. Against 19 etch rates of Si, Ge and their compounds, each taken as one site's barrier, it's 27 kJ/mol (30%) off, and orders only 16 of 21 clear pairs rightly, so it doesn't predict selectivities. Its 22 activation energies are 30 kJ/mol (51%) too low on average. No molecule tested an oxidation, fluoride's attack on Si, or any bond of Si or Ge but Si–O, and nothing tested HfO₂, ZrO₂, a low-k film or any III–V compound but AlN. For bonds of Ge, ωB97M-V rightly makes SiGe slower than Si in TMAH, but with a barrier 40 kJ/mol (46%) too high. That of Ge in H₂O₂ is 57 (83%) too high, which wrongly makes it slower than Si there, though it really etches far faster. In our oxidations by peroxides, ωB97M-V is on average 14 kJ/mol (about 12% of the barrier) above CCSD(T) at 100 highest saddles whose O–O is over 1.7 Å, by up to 49, but on average level with it at 292 shorter ones. So a barrier with a long O–O is probably too high, and its choice between two mechanisms with unlike O–O lengths is unreliable. The products' complex is the lowest oxidised form that was found, which may lie further steps beyond the last saddle. In our own tests, three new searches in place of the one, with an earlier and less thorough way of following them up, moved 102 barriers by 4 kJ/mol (6%) on average, 13 of them by over 10, and by at most 26. Converging and vibrating the structures again in a triple-zeta basis on every atom moved 21 smaller cases' barriers by 1.2 kJ/mol (1.4%) on average, and by at most 4. The forces leave out the grid's response. Adding it, on a finer grid, moved 34 structures' free energies by 0.3 kJ/mol on average (0.4% of a typical barrier), and by at most 3.", "separate_reactants": {"about": "The zero of every level is the cluster alone at 1 mol/L, and the etchant together with its waters at 1 mol/L, each in the continuum.", "cluster": {"centre": "Ge2", "centre's_charge": 0.27, "centre's_neighbours": [{"atoms": "Ge2–H6", "group": "H, which leaves", "length_ang": 1.543, "bond_order": 0.97, "charge": -0.09}, {"atoms": "Ge2–Ge1", "group": "GeH₃", "length_ang": 2.433, "bond_order": 1.0, "charge": 0.27, "angle_from_the_leaving_atom": 111}, {"atoms": "Ge2–H7", "group": "H", "length_ang": 1.543, "bond_order": 0.97, "charge": -0.09, "angle_from_the_leaving_atom": 108}, {"atoms": "Ge2–H8", "group": "H", "length_ang": 1.543, "bond_order": 0.97, "charge": -0.09, "angle_from_the_leaving_atom": 108}], "highest_filled_eV": -9.832, "lowest_empty_eV": 1.434}, "etchant_with_its_waters": {"molecules": "H₂O₂ + 3 H₂O", "highest_filled_eV": -10.452}}, "mechanism": "oxidation in one step", "lowest_path_found": [{"point": "the reactants' complex", "molecules": "Ge₂H₆ + H₂O₂ + 3 H₂O", "free_energy_at_25_C_kJ_per_mol": {"ωB97M-V": 28.0, "PBE0-D3(BJ)": 27.8, "r²SCAN-D4": 28.0, "LC-ωPBE-D3(BJ)": 27.9, "ωB97M-V in C-PCM": 38.1}, "energy_without_thermal_terms_by_ωB97M-V_kJ_per_mol": -18.8, "centre": "Ge2", "centre's_charge": 0.27, "centre's_neighbours": [{"atoms": "Ge2–H3", "group": "H, which leaves", "length_ang": 1.541, "bond_order": 0.97, "charge": -0.09}, {"atoms": "Ge2–Ge1", "group": "GeH₃", "length_ang": 2.435, "bond_order": 1.0, "charge": 0.26, "angle_from_the_leaving_atom": 112}, {"atoms": "Ge2–H12", "group": "H", "length_ang": 1.542, "bond_order": 0.97, "charge": -0.09, "angle_from_the_leaving_atom": 108}, {"atoms": "Ge2–H13", "group": "H", "length_ang": 1.544, "bond_order": 0.97, "charge": -0.09, "angle_from_the_leaving_atom": 108}]}, {"point": "saddle 1", "what": "Between the two ends of its descents, Ge2–O4 forms, H3–O4 forms, Ge2–H3 breaks, O4–O5 breaks, H17 moves from O6 to O8, H18 moves from O4 to O7, H19 moves from O7 to O6 and H21 moves from O8 to O5.", "unstable_mode_per_cm": "858i", "that_mode_mostly_changes": ["H3–O4", "Ge2–H3"], "free_energy_at_25_C_kJ_per_mol": {"ωB97M-V": 168.2, "PBE0-D3(BJ)": 131.0, "r²SCAN-D4": 92.3, "LC-ωPBE-D3(BJ)": 191.4, "ωB97M-V in C-PCM": 180.4}, "energy_without_thermal_terms_by_ωB97M-V_kJ_per_mol": 126.5, "centre": "Ge2", "centre's_charge": 0.34, "centre's_neighbours": [{"atoms": "Ge2–H3", "group": "H, which leaves", "length_ang": 1.673, "bond_order": 0.59, "charge": 0.05}, {"atoms": "Ge2–Ge1", "group": "GeH₃", "length_ang": 2.435, "bond_order": 0.99, "charge": 0.29, "angle_from_the_leaving_atom": 107}, {"atoms": "Ge2–O4", "group": "OH(O)", "length_ang": 2.946, "bond_order": 0.13, "charge": -0.47, "hydrogen_bonds_accepted": 0, "angle_from_the_leaving_atom": 8}, {"atoms": "Ge2–H12", "group": "H", "length_ang": 1.541, "bond_order": 0.96, "charge": -0.07, "angle_from_the_leaving_atom": 105}, {"atoms": "Ge2–H13", "group": "H", "length_ang": 1.542, "bond_order": 0.96, "charge": -0.07, "angle_from_the_leaving_atom": 103}], "other_changing_bonds": [{"atoms": "H3–O4", "length_ang": 1.306, "bond_order": 0.34}, {"atoms": "O4–O5", "length_ang": 1.8, "bond_order": 0.61}], "other_imaginary_modes_counted_as_real_per_cm": ["16i"]}, {"point": "the products' complex", "molecules": "Ge₂H₆O + 4 H₂O", "free_energy_at_25_C_kJ_per_mol": {"ωB97M-V": -335.4, "PBE0-D3(BJ)": -336.3, "r²SCAN-D4": -335.7, "LC-ωPBE-D3(BJ)": -337.2, "ωB97M-V in C-PCM": -330.2}, "energy_without_thermal_terms_by_ωB97M-V_kJ_per_mol": -392.4, "centre": "Ge2", "centre's_charge": 0.7, "centre's_neighbours": [{"atoms": "Ge2–H3", "group": "H(O), which leaves", "length_ang": 2.943, "bond_order": 0, "charge": 0.38}, {"atoms": "Ge2–Ge1", "group": "GeH₃", "length_ang": 2.439, "bond_order": 0.96, "charge": 0.24}, {"atoms": "Ge2–O4", "group": "OH", "length_ang": 1.834, "bond_order": 0.73, "charge": -0.86, "hydrogen_bonds_accepted": 0}, {"atoms": "Ge2–H12", "group": "H", "length_ang": 1.539, "bond_order": 0.95, "charge": -0.09}, {"atoms": "Ge2–H13", "group": "H", "length_ang": 1.544, "bond_order": 0.94, "charge": -0.1}]}], "barrier": {"at_25_C_kJ_per_mol": {"ωB97M-V": 168.2, "PBE0-D3(BJ)": 131.0, "r²SCAN-D4": 92.3, "LC-ωPBE-D3(BJ)": 191.4, "ωB97M-V in C-PCM": 180.4}, "range_over_the_methods_kJ_per_mol": 99.1, "that_range_as_percent_of_ωB97M-V's_barrier": 59, "by_ωB97M-V_it_runs": "from the separate reactants to saddle 1", "its_parts_by_ωB97M-V_kJ_per_mol": {"energy_in_a_vacuum": 96.2, "the_continuum": 30.3, "zero_point_energy": -6.0, "thermal_enthalpy": 0.6, "minus_T_times_entropy": 47.1}, "the_same_rise_by_the_structures'_B3LYP-D4_kJ_per_mol": 121.8, "the_same_rise_in_repeats_kJ_per_mol": {"ωB97M-V/def2-QZVPPD": 170.4, "ωB97M-V by Psi4": 168.5}}, "rates": [{"celsius": 25, "barrier_by_ωB97M-V_kJ_per_mol": 168.2, "log10_of_the_rate_per_second_with_1_mol_per_L_of_etchant": {"ωB97M-V": -16.7, "PBE0-D3(BJ)": -10.2, "r²SCAN-D4": -3.4, "LC-ωPBE-D3(BJ)": -20.7, "ωB97M-V in C-PCM": -18.8}, "log10_of_the_dilute_rate_constant_from_the_separate_reactants_by_ωB97M-V_L_per_mol_s": -16.7}, {"celsius": 80, "barrier_by_ωB97M-V_kJ_per_mol": 177.4, "log10_of_the_rate_per_second_with_1_mol_per_L_of_etchant": {"ωB97M-V": -13.4, "PBE0-D3(BJ)": -7.9, "r²SCAN-D4": -2.1, "LC-ωPBE-D3(BJ)": -16.8, "ωB97M-V in C-PCM": -15.2}}], "net_reaction": {"about": "That bond's reaction with the neutral reagent, between separate molecules in the continuum with no explicit water, each at 1 mol/L but for water, which is pure. The path's own products may differ from these, as by taking up water. Against eight measured equilibria, ωB97M-V's net reactions are 28 kJ/mol (109%) too favourable for the four in which HF replaces a borate's OH, and 6 (47%) off on average for the rest.", "smiles": "OO + [GeH3][GeH3] >> O + [OH][GeH2][GeH3]", "free_energy_at_25_C_kJ_per_mol": {"ωB97M-V": -353.4, "PBE0-D3(BJ)": -348.7, "r²SCAN-D4": -349.3, "LC-ωPBE-D3(BJ)": -354.0, "CCSD(T)": -363.0, "ωB97M-V in C-PCM": -345.1}, "energy_without_thermal_terms_by_ωB97M-V_kJ_per_mol": -370.2}, "starts_in_the_search": 8798, "doubts": ["Some of these results are doubtful; see the notes after them."], "series": ["Ge–H, with H or GeH₃ on the centre, in which what changes is the number of GeH₃ groups on the centre", "Ge(GeH₃)–H, with H or OH on the centre, in which what changes is the number of OH groups on the centre", "Ge(GeH₃)–H, with H or F on the centre, in which what changes is the number of F groups on the centre", "GeH₂(GeH₃)–H with each etchant"], "structures_ang": {"the separate cluster": ["Ge -0.333 -0.964 0.664", "Ge 0.333 0.964 -0.664", "H 0.904 -1.778 1.098", "H -1.261 -1.890 -0.148", "H -1.086 -0.516 1.933", "H -0.903 1.782 -1.091", "H 1.267 1.886 0.146", "H 1.079 0.516 -1.937"], "the reactants' complex": ["Ge 0.897 -2.062 -0.048", "Ge 0.171 -1.805 -2.358", "H 0.210 -0.330 -2.803", "O -2.173 0.521 -0.524", "O -1.835 1.857 -0.955", "O -1.690 0.721 2.121", "O 1.056 1.130 1.953", "O 0.848 1.798 -0.737", "H -0.204 -1.626 0.937", "H 1.236 -3.541 0.236", "H 2.160 -1.222 0.232", "H -1.269 -2.328 -2.536", "H 1.095 -2.610 -3.296", "H -2.098 1.503 2.523", "H -0.837 1.847 -0.931", "H -0.721 0.896 2.144", "H -2.059 0.578 0.465", "H 1.481 1.771 2.544", "H 1.558 0.306 2.068", "H 1.181 1.040 -1.242", "H 0.992 1.557 0.208"], "saddle 1": ["Ge 0.510 -0.306 2.704", "Ge 0.629 1.948 1.790", "H 0.505 1.802 0.128", "O 0.109 1.455 -1.067", "O -0.325 0.999 -2.754", "O -0.537 -2.397 -0.453", "O -1.904 -0.056 -0.186", "O 0.840 -1.420 -2.591", "H 1.356 -1.256 1.838", "H 1.054 -0.305 4.146", "H -0.954 -0.779 2.708", "H -0.528 2.879 2.201", "H 1.983 2.662 1.977", "H -2.046 0.119 0.757", "H 0.257 1.655 -3.172", "H 0.090 -2.439 0.286", "H 0.005 -2.104 -1.231", "H -0.673 0.913 -0.727", "H -1.469 -0.948 -0.217", "H 0.674 -1.900 -3.416", "H 0.425 -0.522 -2.720"], "the products' complex": ["Ge 0.879 -2.078 0.480", "Ge -1.518 -1.751 0.786", "H -1.555 0.343 -1.282", "O -1.968 -0.034 0.325", "O -1.253 0.532 -2.212", "O 1.322 1.400 -2.064", "O -0.541 1.784 1.778", "O 1.913 1.639 0.588", "H 1.310 -1.572 -0.909", "H 1.672 -1.312 1.557", "H 1.222 -3.578 0.595", "H -2.379 -2.592 -0.174", "H -1.979 -1.960 2.245", "H -1.472 0.622 0.880", "H -1.855 1.215 -2.543", "H 1.860 0.709 -2.480", "H 0.386 1.078 -2.141", "H -0.431 1.499 2.698", "H 0.369 1.739 1.385", "H 2.293 0.791 0.866", "H 1.724 1.526 -0.379"]}, "notes_on_the_results": {"doubts": ["The structures' own method gives a barrier 46 kJ/mol lower, so ωB97M-V's own saddle may lie elsewhere."]}, "run_times": ["search by a learned potential (OrbMol-v2) plus a model of solvation, 2 runs (13 to 21 atoms): 121 to 864 s each on 16 vCPUs (AMD EPYC, Intel Xeon).", "convergence of saddles, with the descents to their ends, by B3LYP-D4 in C-PCM water, in PySCF (21 atoms): 596 s on 8 vCPUs (AMD EPYC).", "relaxation of the lowest candidates by B3LYP-D4 in C-PCM water, in PySCF, 2 runs (21 atoms): 319 to 339 s each on 8 vCPUs (AMD EPYC).", "vibrations by B3LYP-D4 in C-PCM water, in PySCF, 3 runs (21 atoms): 351 to 423 s each on 16 vCPUs (AMD EPYC, Intel Xeon).", "search by a learned potential (OrbMol-v2) plus a model of solvation, 4 runs (3 to 9 atoms): 10 to 60 s each on 4 vCPUs (AMD EPYC).", "relaxation of the lowest candidates by B3LYP-D4 in C-PCM water, in PySCF, 5 runs (3 to 13 atoms): 17 to 130 s each on 4 vCPUs (AMD EPYC).", "vibrations by B3LYP-D4 in C-PCM water, in PySCF, 5 runs (3 to 13 atoms): 7 to 184 s each on 4 vCPUs (AMD EPYC, Intel Xeon).", "def2-TZVPD single points in PySCF, in four functionals in SMD water, and in ωB97M-V also in C-PCM and a vacuum, 8 runs (3 to 21 atoms): 18 to 430 s each on 4 vCPUs (AMD EPYC, Intel Xeon).", "ωB97M-V/def2-QZVPPD single point in SMD water, in PySCF, 3 runs (21 atoms): 178 to 387 s each on 8 vCPUs (AMD EPYC, Intel Xeon).", "ωB97M-V/def2-QZVPPD single point in SMD water, in PySCF, 2 runs (8 to 13 atoms): 26 to 65 s each on 4 vCPUs (AMD EPYC, Intel Xeon)."]}